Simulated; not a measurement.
{"formula": "Fe2AlSi", "space_group": "Pm-3m", "property": "relaxed structure and formation energy", "method": {"name": "r²SCAN", "program": "dft", "known_error": "On magnetic metals in our tests, it missed measured formation enthalpies by 0.08 eV per atom and volumes by 2% on average. Its competing phases and elements may have used one too. Put on one zero, their energies agreed within 0.13 meV per atom in nine of ten, but about one magnetic run in fifty ended in another state."}, "notes": ["A learned potential took the relaxation's first steps, and DFT finished it. No distortion of lower symmetry was looked for, except any that an order of spins or orbitals brings, so the crystal may be unstable against one.", "The hull is built from a list of measured and predicted phases of these elements, in the same method. Most of those were relaxed by a learned potential and then loosely by DFT, which in a few left the potential's cell as it was.", "In our tests the cohesive energies of 22 transition metals missed by 0.4 eV per atom on average, and a compound carries its elements' errors in proportion.", "The states at the Fermi level are averaged over about 0.1 eV.", "A label such as Al1 counts that element's sites, in the structure's order.", "The formation energy is relative to ferromagnetic bcc Fe, fcc Al and diamond Si.", "r²SCAN puts the magnetic metals Cr, Fe and Co too low in energy beside many of their compounds, so one that has been made can seem unstable, most of all where that element is among its competing phases. In our tests, the formation energies of CoSb, Co₂P, Zr₂Co, HfCo₂, FeGe, FeSi and Cr₃Si lay about 0.1 to 0.2 eV per atom above measured ones, but those of Pt's alloys with Cr or Fe (CrPt₃, FePt, FePt₃ and Fe₃Pt) lay about as far below."], "caution": "Some of these results are doubtful; see the notes after them.", "structure": {"cell": {"a": 5.561}, "sites": [["Fe", "8g", 0.2579, 0.2579, 0.2579], ["Al", "1a", 0, 0, 0], ["Al", "3d", 0.5, 0, 0], ["Si", "1b", 0.5, 0.5, 0.5], ["Si", "3c", 0, 0.5, 0.5]], "relaxed_in": "r²SCAN", "before_relaxation": {"source": "a calculated one from the Open Quantum Materials Database", "space_group": "Pm-3m", "cell": {"a": 5.603}, "sites": [["Fe", "8g", 0.258, 0.258, 0.258], ["Al", "1a", 0, 0, 0], ["Al", "3d", 0.5, 0, 0], ["Si", "1b", 0.5, 0.5, 0.5], ["Si", "3c", 0, 0.5, 0.5]]}}, "values": {"formation_energy_eV_per_atom": -0.25, "energy_above_hull_meV_per_atom": 29, "cohesive_energy_eV_per_atom": 4.65, "band_gap_eV": 0.0, "states_at_fermi_level_per_eV_per_atom": 0.65, "unenhanced_sommerfeld_coefficient_mJ_per_K2_per_mol_of_atoms": 1.52, "density_g_per_cm3": 6.44, "volume_Å3_per_atom": 10.75, "magnetic_order": "ferromagnetic", "kind_of_order_is_decided_in_this_method": false, "net_moment_μB_per_formula_unit": 0.37, "dimensions_of_bonding": 3, "is_polar": false, "nearest_neighbours_Å": {"Fe–Si": 2.33, "Fe–Al": 2.43}, "neighbours": {"Fe": "4 Si (1 at 2.33 and 3 at 2.38 Å), 4 Al (3 at 2.43 and 1 at 2.48 Å) and 6 Fe (3 at 2.69 and 3 at 2.87 Å)", "Al1": "8 Fe at 2.48 Å and 6 Al at 2.78 Å", "Al2": "8 Fe at 2.43 Å, 2 Al at 2.78 Å and 4 Si at 2.78 Å", "Si1": "8 Fe at 2.33 Å [cube]", "Si2": "8 Fe at 2.38 Å, 4 Al at 2.78 Å and 2 Si at 2.78 Å"}, "lowest_mixture_of_other_formulas": [{"formula": "Fe6AlSi5", "space_group": "Immm", "share_of_atoms": 0.6, "formation_energy_eV_per_atom": -0.302, "structure_is_by_analogy": true}, {"formula": "Fe3Al4", "space_group": "C2/m", "share_of_atoms": 0.28, "formation_energy_eV_per_atom": -0.251, "structure_is_by_analogy": true}, {"formula": "Fe2Al", "space_group": "P-3m1", "share_of_atoms": 0.12, "formation_energy_eV_per_atom": -0.227, "structure_is_from": "Alexandria"}], "energy_above_that_mixture_meV_per_atom": 29}, "notes_on_the_results": {"notes": ["Another structure of this formula, one from the Materials Project in space group Fm-3m, lies 4 meV per atom above the crystal, which counts as a tie, and has nearly the same volume.", "The relaxed crystal is itself among the listed phases, one from OQMD.", "The magnetic order is undecided, since the lowest states are too close to rank with confidence. DFT often gives a metal weak moments that the real one lacks, so this one's may not be real."]}, "run_times": {"relaxation_and_ground_state": ["The learned potential PET-OMat, first guess at the structure, which DFT may not use (16 atoms): 10 s on 4 vCPUs (AMD EPYC).", "r²SCAN single point, 19 runs: from 7 s to 92 s (both of those: 16 atoms, 256 k-points, spin-polarised, light settings) on 4 vCPUs, summing to 11 min.", "r²SCAN single point, 24 runs: from 4 s (16 atoms, 500 k-points) to 36 s (16 atoms, 256 k-points, spin-polarised, light settings) on 16 vCPUs, summing to 6.0 min.", "r²SCAN relaxation, 3 runs (16 atoms, 256 k-points): from 10 s (4 steps) to 87 s (spin-polarised, 7 steps) on 4 vCPUs, summing to 2.1 min.", "r²SCAN relaxation, 3 runs (spin-polarised): from 17 s (32 atoms, 5×5×5 k-mesh, 7 steps) to 54 s (32 atoms, 432 k-points, 4 steps) on 16 vCPUs, summing to 96 s.", "r²SCAN relaxation (32 atoms, 5×5×5 k-mesh, spin-polarised, 7 steps): 4 s on one H100 GPU.", "r²SCAN single point with band energies (16 atoms, 500 k-points, bands at 68 k-points, spin-polarised): 35 s on 4 vCPUs (Intel Xeon 6975P-C).", "Together these used 3.0 vCPU-hours and 4 s of an H100."]}}